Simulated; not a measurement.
{"defect": "a dangling bond on Ge, backed by two Si and one Ge", "passivant": "N in place of the Ge", "place": "0.5 Å into the Si₀.₅Ge₀.₅ from interface 2, relaxed Si₀.₅Ge₀.₅(001) under SiO₂", "stack": "SiO₂ on relaxed Si₀.₅Ge₀.₅(001)", "series": ["one dangling bond's passivants (at H109, a dangling bond on Ge, backed by two Si and one Ge) in a stack of SiO₂ on relaxed Si₀.₅Ge₀.₅(001), by the passivant", "N in place of the Ge on the dangling bonds in a stack of SiO₂ on relaxed Si₀.₅Ge₀.₅(001)", "N in place of the X (X is the site's own atom), at the dangling bond that H109 leaves in a stack of SiO₂ on relaxed Si₀.₇₅Ge₀.₂₅(001), and in stacks of the same bonding, by the channel's share of Ge"], "model": "The clean cell has 212 atoms and is 11.1 × 11.1 Å in the plane. It repeats 18 Å of Si₀.₅Ge₀.₅ and 12 Å of amorphous SiO₂, with no vacuum. In the plane the Si₀.₅Ge₀.₅ has r²SCAN's lattice constant (a = 5.550 Å). The alloy is ordered, but its atoms that bond to the film's anions are all Si, and those that bear H are Ge. Its band edges are those of a 16-atom cell, which in r²SCAN lay within 0.06 eV (about 10% of the gap) of the mean of six random 64-atom ones. The film is one small, fully bonded network of about 2.2 g/cm³, which stands in for the glass. The channel's atoms with one, two and three bonds to O number 5, 2 and 1 at interface 1, and 4, 3 and 2 at interface 2. The cell is one of 48 networks that were annealed by switching bonds under a model of springs, with four H atoms on chosen sorts of site. The learned potential PET-MAD relaxed the lowest, and r²SCAN chose among eight for a low energy, a clean gap, a small field in the channel and a usual density. The cell was aged until 47 anneals and pushes with PET-MAD proposed nothing that r²SCAN put 0.01 eV lower. r²SCAN then relaxed its atoms and its period. A real interface has many local structures, and this is only one.", "method": "Plane-wave PAW DFT in our DFT code, with waves that fade out about a cutoff of 510 eV and end at 561, the one k-point (¼, ¼, ¼) and 0.01 eV of Gaussian smearing. The meta-GGA r²SCAN and the screened hybrid HSE06 each relaxed all the atoms, at a fixed lattice. The learned potential PET-MAD, which knows no charge, relaxed 10 starts of the bare defect and 15 with the passivant, and proposed their forms. Rough neutral single points, and then the relaxed states' orbitals, suggested which charges could be stable with the Fermi level between about -1.6 and 2.5 eV on HSE06's scale below. No charge past ±4 was tried, nor past ±2 in a cell that differs from the clean one only by an O atom or an added H. r²SCAN relaxed the likeliest forms, and any that were built by rule, with the charge +1, 0 or −1 when bare and +1, 0, −1 or −2 with the passivant. HSE06 relaxed the lowest of them, and further starts. Each charge's lowest state was then solved again with a free spin and a search for lower electronic states. A charge counts only if it stays at the defect, and its periodic images are removed by this study's own solution of Komsa and Pasquarello's model for layered dielectrics. The single points are only of the charges that HSE06 holds. So small a cell can't show a shallow level. A layer's band edges are calculated apart, in the same functional on a k-mesh, and lined up by the potential at its inner atoms. They are the bulk material's, and lack a thin layer's confinement, though a monolayer's are those of the lone sheet. A crystal's have r²SCAN's shift from spin–orbit coupling, which nothing else has, and a glass's lie in the tails of its bands. No energy has vibrations or temperature.", "known_errors": "Against 10 measured activation energies of H₂'s reaction with dangling bonds and of the H's loss, with zero-point terms, HSE06 was 0.35 eV off on average (16% of their size). That missed our marks, but beat predicting no change between like cases. The others' mean misses were: HISS 0.36 eV (17%), r²SCAN 0.39 eV (18%). At the Si and Ge of a channel, its barriers counted from H₂ in the gas were on average 0.33 eV too low (21%), and its energies to free an H atom 0.48 eV too high (18%). Some of the measured barriers count from H₂ dissolved in the oxide, which could move that first error by 0.1 eV (6%) either way. Those are all in Si, SiGe, SiC or SiO₂, and no other material's, passivant's or step's energy was checked. r²SCAN's anharmonic X–H stretches were on average 2.6% from 12 measured ones, some of them on free surfaces. That failed our check, as it did no better between like cases than predicting no change. Against 10 measured levels of dangling bonds at Si and SiC under SiO₂, HSE06 was 0.58 eV off on average (28% of the gap). That failed our check, as it did no better between like cases than predicting no change. On Si its +1/0 levels were on average 0.31 eV too low (28%), and its 0/−1 levels 0.13 eV too high (12%). On SiC those of a C adatom over a second-layer C, which may not be the measured centre, were 2.01 eV too high (62%). Against 46 measured levels of main-group defects in bulk crystals, placed in the middle of such stacks' channels, HSE06 gave a value for 43, and was 0.13 eV off on average (7% of the gap). That missed our marks, but beat predicting no change between like cases. Against 24 measured levels of transition metals placed likewise, HSE06 was 0.18 eV off on average (13% of the gap). That passed our check. Against 9 measured levels in insulators, which are less surely assigned, HSE06 gave a value for 7, and was 0.54 eV off on average (8% of the insulator's calculated gap), mostly too low. That missed our marks, but beat predicting no change between like cases. Against 36 measured valence offsets at insulators, HSE06 was 0.73 eV off on average (36% of their size), mostly too low. That missed our marks, but beat predicting no change between like cases. HSE06's isotropic hyperfine couplings were a median of 22% from 9 measured ones. That missed our marks, but beat predicting no change between like cases. This stack's HSE06 barrier for electrons from Si₀.₅Ge₀.₅ into amorphous SiO₂, as a mean over its interfaces, is 0.82 eV (27%) under one laboratory's measurement. A 4×4 k-mesh moved r²SCAN's formation energies of seven defects by up to 0.03 eV (about 1%) in a stack on Si that is 12 Å wide, and a Si vacancy's by 0.18 eV (about 5%) in one of 11 Å. The search for forms had one round unless the method says two, and it can miss a lower one, above all in a glass. After one round, a harder search put some charge over 0.1 eV lower in r²SCAN in 18 of 70 random defects, by 0.55 eV on average (19% of those formation energies) and up to 1.3. After two, a third round did so in 8 of 50 others, by 0.47 eV on average (23% of those formation energies) and up to 1.0. A state with fewer than two unpaired electrons had our DFT code's light search for lower electronic states, and its standard one lowered none of 180 such states. In 139 defects, VASP's r²SCAN levels on the same structures differed by 0.02 eV on average (0.8% of the first layer's HSE06 gap). In 73 cases drawn at random, a wider search from another seed found a passivated form over 0.1 eV lower in r²SCAN for 21, by up to 3.44 eV (74% of its binding energy). In 69 cases, VASP's r²SCAN binding energy on the same structures differed by 0.03 eV on average (0.5%).", "notes": ["At a level outside the gap of Si₀.₅Ge₀.₅, one of the two charges would in time give its carrier to those bands. It stays at the defect here, since this thin cell's gap is wider or its own atoms hold it."], "conventions": "Edges, levels and orbitals count from each functional's own valence edge of Si₀.₅Ge₀.₅, where that layer comes nearest to the bare defect. A built-in field makes that edge vary with depth, which moves any energy that changes the charge. A binding energy is what it takes to remove the passivant, and a reaction energy is negative where passivation gives energy off. A solid element has its r²SCAN structure, a dense k-mesh, and no spin unless it's Cr, Mn, Fe, Co or Ni. An energy at an edge or at mid-gap has the Fermi level there in Si₀.₅Ge₀.₅, and each defect in its lowest held charge. Atoms keep their numbers in the clean stack, added ones follow those, and z runs across the layers. Each near atom is at its periodic image nearest the defect, so a bond may cross the cell's edge. An IAO charge is an atom's charge in our DFT code's intrinsic atomic orbitals.", "band_edges_eV": {"HSE06": {"Si₀.₅Ge₀.₅": {"valence": 0.0, "conduction": 0.93}, "amorphous SiO₂": {"valence": -4.26, "conduction": 3.21}}, "HISS": {"Si₀.₅Ge₀.₅": {"valence": 0.0, "conduction": 1.18}, "amorphous SiO₂": {"valence": -4.79, "conduction": 3.75}}, "TASK": {"Si₀.₅Ge₀.₅": {"valence": 0.0, "conduction": 0.9}, "amorphous SiO₂": {"valence": -4.02, "conduction": 4.48}}, "r²SCAN": {"Si₀.₅Ge₀.₅": {"valence": 0.0, "conduction": 0.6}, "amorphous SiO₂": {"valence": -3.64, "conduction": 2.73}}, "G₀W₀ from HSE06, in the bulk crystal, on HSE06's scale, with no like correction to the defect's levels": {"known_error": "G₀W₀'s edges aren't shown to be better than the hybrids'. It has no vertex terms or vibrations, its gap of Si is 1.41 eV, or 26% over the 1.12 measured at room temperature, and a start from r²SCAN made seven crystals' gaps 6 to 15% narrower.", "Si₀.₅Ge₀.₅": {"valence": -0.55, "conduction": 0.62}}}, "reaction_energy_at_mid-gap_eV": {"exchanging atoms with N₂ molecules and Ge": {"HSE06": -0.58, "HISS": -0.7, "r²SCAN": -0.6}}, "effect on the gap of Si₀.₅Ge₀.₅": {"bare, it has a deep level in the gap; with the passivant, it is neutral across the gap": ["HSE06"], "bare, it has a deep level in the gap; with the passivant, it has a deep level in the gap": ["HISS"], "bare, it has the charge −1 across the gap, as a fixed charge or an ionised acceptor; with the passivant, it has a deep level in the gap": ["TASK", "r²SCAN"]}, "lowest_held_charges_as_the_Fermi_level_rises_through_that_gap": {"bare": {"HSE06": ["0", "−1"], "HISS": ["0", "−1"], "TASK": ["−1"], "r²SCAN": ["−1"]}, "passivated": {"HSE06": ["0"], "HISS": ["0", "−1"], "TASK": ["0", "−1", "−2"], "r²SCAN": ["0", "−1"]}}, "charge_transition_levels_eV": {"bare": {"+1/0": {"HSE06": -0.48, "HISS": -0.38, "TASK": -0.88, "r²SCAN": -0.71}, "0/−1": {"HSE06": 0.14, "HISS": 0.44, "TASK": -0.04, "r²SCAN": -0.09}}, "passivated": {"0/−1": {"HSE06": 0.94, "HISS": 1.08, "TASK": 0.52, "r²SCAN": 0.59}, "−1/−2": {"HSE06": 0.96, "HISS": 1.26, "TASK": 0.82, "r²SCAN": 0.71}}}, "agreement_of_the_functionals": {"all_give_the_reaction_with_the_elements_one_sign": true}, "bare_at_mid-gap_in_HSE06": [{"charge": "−1", "net_spin_moment_mu_B": 0, "atoms": [{"atom": "Ge3", "bonds_angstrom": {"Si108": 2.394, "Si12": 2.464, "Ge11": 2.534}, "bond_angles_degrees": [86.6, 97.1, 101.0], "iao_charge": -0.3, "iao_charge_in_the_clean_stack": -0.03}], "largest_move_of_a_host_atom_angstrom": {"within 5 Å": 0.45, "beyond": 0.14}, "localised_orbitals": [{"eV": -0.3, "spin": "both", "filling": 1.0, "share_on_the_near_atoms": 0.6, "largest_shares": {"Ge3": 0.34, "Si12": 0.08}}], "included_correction_for_periodic_images_eV": 0.05}], "passivated_in_HSE06": [{"charge": "0", "net_spin_moment_mu_B": 0, "atoms": [{"atom": "N213", "bonds_angstrom": {"Si108": 1.741, "Si12": 1.8, "Ge11": 2.049}, "bond_angles_degrees": [104.9, 117.9, 124.2], "iao_charge": -0.97}], "new_bonds_angstrom": {"Ge11–N213": 2.05, "Si12–N213": 1.8, "Si108–N213": 1.74}, "largest_move_of_a_host_atom_angstrom": {"within 5 Å": 0.64, "beyond": 0.68}, "included_correction_for_periodic_images_eV": 0.0, "near_atoms_angstrom": {"N213": [0.0, 0.0, 0.0], "Si108": [-1.06, -0.6, -1.24], "Si12": [1.16, -1.02, 0.92], "Ge11": [-1.13, 1.34, 1.05], "O163": [-2.02, -1.62, -0.48], "O172": [-2.03, 0.55, -1.84], "O211": [-0.63, -1.43, -2.6], "Si17": [0.04, -2.58, 2.46], "Ge20": [2.73, 0.2, 2.36], "O200": [-0.71, 2.62, -2.53], "Si19": [0.2, 2.8, 2.46], "Ge24": [-2.75, 0.13, 2.55], "Si2": [3.19, -2.09, -0.11], "Si136": [-2.22, 2.02, -2.45], "Si6": [-3.04, -2.66, 0.21], "Si8": [-2.48, 3.23, 0.03], "O168": [3.09, -2.61, -1.68]}}, {"charge": "−1", "net_spin_moment_mu_B": 1, "atoms": [{"atom": "N213", "bonds_angstrom": {"Si108": 1.654, "Si12": 1.662}, "bond_angles_degrees": [136.8], "iao_charge": -1.1}, {"atom": "Ge11", "bonds_angstrom": {"Si19": 2.388, "Si8": 2.4, "Ge24": 2.463}, "bond_angles_degrees": [99.7, 110.0, 110.7], "iao_charge": -0.09, "iao_charge_in_the_clean_stack": -0.14}], "new_bonds_angstrom": {"Si12–N213": 1.66, "Si108–N213": 1.65}, "largest_move_of_a_host_atom_angstrom": {"within 5 Å": 0.73, "beyond": 0.64}, "hirshfeld_spins": {"Ge11": 0.42, "N213": 0.1, "Si8": 0.07}, "hyperfine_couplings_MHz": [{"atom": "Ge11", "isotope": "Ge-73", "isotropic": -209.7, "principal_values": [-253.0, -188.5, -187.6]}, {"atom": "Si14", "isotope": "Si-29", "isotropic": -38.0, "principal_values": [-46.9, -34.2, -32.9]}, {"atom": "N213", "isotope": "N-14", "isotropic": 29.4, "principal_values": [24.5, 24.7, 39.1]}, {"atom": "Si8", "isotope": "Si-29", "isotropic": -5.4, "principal_values": [-19.2, 0.5, 2.5]}], "localised_orbitals": [{"eV": 0.24, "spin": "up", "filling": 1.0, "share_on_the_near_atoms": 0.57, "largest_shares": {"Ge11": 0.32, "N213": 0.1, "Si8": 0.07}}], "included_correction_for_periodic_images_eV": 0.07}, {"charge": "−2", "net_spin_moment_mu_B": 0, "atoms": [{"atom": "N213", "bonds_angstrom": {"Si108": 1.639, "Si12": 1.639}, "bond_angles_degrees": [139.7], "iao_charge": -1.13}], "new_bonds_angstrom": {"Si12–N213": 1.64, "Si108–N213": 1.64}, "largest_move_of_a_host_atom_angstrom": {"within 5 Å": 0.82, "beyond": 0.63}, "localised_orbitals": [{"eV": 0.71, "spin": "both", "filling": 1.0, "share_on_the_near_atoms": 0.48, "largest_shares": {"Ge11": 0.31, "N213": 0.1, "Si8": 0.07, "Si19": 0.06}}], "included_correction_for_periodic_images_eV": 0.17}], "charges_tried_and_not_held_with_the_passivant": {"HSE06": {"+1": "a hole lay in the stack's own filled states, wholly or in part"}, "r²SCAN": {"+1": "a hole lay in the stack's own filled states, wholly or in part"}}, "run_times": ["r²SCAN relaxation in our DFT code, 6 runs (211 to 212 atoms): 49 to 335 s each on 16 vCPUs (AMD EPYC, Intel Xeon).", "search of the defect's forms with the learned potential PET-MAD, 2 runs (211 atoms): 147 to 246 s each on 16 vCPUs (AMD EPYC, Intel Xeon).", "r²SCAN single point with a search for lower states in our DFT code, 4 runs (211 to 212 atoms): 129 to 310 s each on 16 vCPUs (AMD EPYC, Intel Xeon).", "r²SCAN rough single points on the proposed forms in our DFT code, 3 runs (211 atoms): 27 to 71 s each on 16 vCPUs (AMD EPYC).", "HSE06 relaxation in our DFT code, 4 runs (211 to 212 atoms): 303 to 751 s each on 16 vCPUs (AMD EPYC, Intel Xeon).", "HSE06 single point with a search for lower states in our DFT code, 4 runs (211 to 212 atoms): 34 to 37 s each on one H100.", "HSE06 single point with a search for lower states in our DFT code, 3 runs (211 atoms): 487 to 883 s each on 32 vCPUs (AMD EPYC, Intel Xeon).", "HISS single point with a search for lower states in our DFT code, 3 runs (211 atoms): 709 to 1,340 s each on 32 vCPUs (Intel Xeon).", "HISS single point with a search for lower states in our DFT code (212 atoms): 56 s on one H200.", "TASK single point with a search for lower states in our DFT code, 4 runs (211 to 212 atoms): 108 to 173 s each on 16 vCPUs (AMD EPYC).", "r²SCAN relaxation in our DFT code, 12 runs (211 to 212 atoms): 12 to 24 s each on one H100.", "r²SCAN single point with a search for lower states in our DFT code, 3 runs (211 atoms): 12 to 13 s each on one H100.", "HSE06 relaxation in our DFT code, 4 runs (211 atoms): 17 to 27 s each on one H100.", "HISS single point with a search for lower states in our DFT code, 3 runs (211 atoms): 49 to 50 s each on one H100.", "TASK single point with a search for lower states in our DFT code, 3 runs (211 atoms): 12 to 14 s each on one H100."]}